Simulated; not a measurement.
{"formula": "Ca4Sb2O", "space_group": "I4/mmm", "property": "point defect", "of": {"defect": "O on Sb's site"}, "method": {"name": "r²SCAN+rVV10 supercell at one k-point, searched from several starting structures in PBEsol, corrected for its size, and set against HSE06's band edges", "program": "VASP 6.6.1, with our DFT code for the band edges and the permittivity, and pydefect 0.10.1 for the correction"}, "notes": ["Charges from +1 to −1 were calculated, in a supercell of 49 atoms whose images lie 10.4 Å apart. There, at one mean-value k-point, away from Γ, VASP relaxed eleven defect structures with PBEsol, and then, with r²SCAN+rVV10, the best at each charge that the defect held. A relaxation stops, often at its first step in the second functional, once it is predicted to gain under 4 meV more in the first or 8 meV in the second, and that gain is counted. One that runs out of steps may have up to 50 meV left. The size correction (after Kumagai and Oba) uses a static permittivity of 17 to 33 by axis.", "O₂ is taken as no richer than at 1000 K and 1 bar, and all else is at 0 K.", "The remaining notes are on the crystal's structure and ground state.", "The gap in r²SCAN+rVV10 is typically 20 to 30% too narrow, by our tests.", "With spin–orbit coupling a gap in r²SCAN+rVV10 is usually too narrow, so it needn't be nearer the real one than the gap without."], "caution": "Some of these results are doubtful; see the notes after them.", "structure": {"cell": {"a": 4.668, "c": 16.212}, "sites": [["Ca", "4c", 0, 0.5, 0], ["Ca", "4e", 0, 0, 0.1651], ["Sb", "4e", 0, 0, 0.3607], ["O", "2a", 0, 0, 0]], "relaxed_in": "r²SCAN+rVV10", "starting_structure": "a measured one from the Crystallography Open Database"}, "values": {"host_band_gap_eV": 1.54, "stable_charges": [1, 0, -1], "transition_levels": [{"charges": "+1/0", "above_valence_band_eV": 1.31, "below_conduction_band_eV": 0.23}, {"charges": "0/-1", "above_valence_band_eV": 1.47, "below_conduction_band_eV": 0.08}], "formation_energy_with_fermi_level_at_valence_band_top_eV": {"+1": 1.12, "0": 2.43, "-1": 3.89}, "formation_energy_with_fermi_level_in_mid_gap_eV": 1.89, "growth_for_these_energies": {"favours_the_defect": "most", "chemical_potentials_from_elements_at_0_K_eV": {"O": -6.56, "Sb": -3.3}, "in_equilibrium_with": ["elemental Ca", "solid CaO from the Materials Project"]}, "opposite_growth": {"chemical_potentials_from_elements_at_0_K_eV": {"O": -4.95, "Sb": -0.25}, "in_equilibrium_with": ["solid Ca₄Sb₃ (structure by analogy)"], "adds_to_formation_energy_eV": 1.44}, "unpaired_electrons": {"+1": 0, "0": 1, "-1": 0}, "capture_of_a_carrier": {"charge_before": 0, "captures": "hole", "zero_phonon_line_eV": 1.31, "relaxation_energy_eV": 0.95, "mean_phonon_energy_meV": null, "huang_rhys_factor": null, "classical_barrier_to_nonradiative_capture_eV": null, "emission_peak_if_radiative_eV": null, "emission_width_at_300_K_eV": null}}, "ground_state": {"method": "r²SCAN+rVV10", "program": "our DFT code", "energy_above_hull_meV_per_atom": 0, "magnetic_order": "none"}, "notes_on_the_results": {"notes": ["Aligned by the mean electrostatic potential, HSE06's valence-band top lies 0.18 eV below r²SCAN+rVV10's, and its conduction-band bottom 0.15 eV above r²SCAN+rVV10's, whose gap is 1.21 eV with the supercell's settings. These values leave out spin–orbit coupling, which narrows the ground state's gap by 0.18 eV. Unless it is said below, a deep level stays put while those edges move, so its depth changes by that edge's shift.", "At a charge of +1, it has 4 Ca at 2.35 Å, where Sb had 9 Ca at 3.17 to 3.33 Å (of which 5 Ca are now 3.88 to 4.55 Å away), and lies 1.2 Å off the site. At a charge of 0, with one unpaired electron and 62% of the atoms' spin on one O and four Ca, it has 4 Ca at 2.26 to 2.37 Å, where Sb had 9 Ca at 3.17 to 3.33 Å (of which 5 Ca are now 3.57 to 4.64 Å away), and lies 1.4 Å off the site, and one Ca atom has moved 1.1 Å towards the defect's site. At a charge of −1, it has 4 Ca at 2.19 to 2.34 Å, where Sb had 9 Ca at 3.17 to 3.33 Å (of which 5 Ca are now 3.61 to 4.76 Å away), and lies 1.6 Å off the site, and one Ca atom has moved 1.4 Å towards the defect's site.", "At a charge of 0 the defect can capture a hole from the valence-band top, which frees 1.31 eV. The atoms then rearrange, by 12.9 amu^½ Å in mass-weighted distance, and give 0.95 eV to phonons, so the emission peaks at 0.36 eV. Of that relaxation, 0.19 eV is the correction for the cell's size, mostly for the ions' polarisation beyond it. The motion and its forces are only those within the cell. An atom moves by 1.5 Å or more, so that distance is too long if a like site lies nearer. By the forces that set off that motion, the phonons' mean energy is 21 meV, and so the Huang–Rhys factor is 46. That makes the band 0.33 eV wide at half its height in the cold, and 0.54 eV at 300 K. The two states' parabolas cross 0.03 eV up, which is the classical barrier to capture without light. Any error in HSE06's gap passes into these energies. One pair of parabolas doesn't describe so long a move, so the phonons' energy, the Huang–Rhys factor and the barrier can't be trusted. By these energies so much of what the capture frees goes to phonons that it would hardly give light, so its peak and width are only for information. In our tests in GaN, this method's emission peaks were 0.15 to 0.9 eV too low.", "The level (0/−1) lies inside r²SCAN's own conduction band, and would leave the gap if it moved with that edge to HSE06's. The level (0/−1) lies so near the conduction-band bottom that the charge −1 may not be stable. The charge 0 is stable by only 0.08 eV, which is within this method's error, so it may not be stable at all. Only the nearest neighbours are listed, so longer bonds may be left out."], "on_the_method": {"known_error": "This sort of defect wasn't checked systematically, but donors' levels deeper than 0.1 eV were 0.4 eV from measured ones on average, and anion vacancies' 0.6 eV; formation energies were 0.5 eV off for Schottky and Frenkel pairs, nearly all in halides, and a like calculation of neutral oxygen vacancies was 0.8 eV off."}}, "run_times": {"this_property": ["Our DFT code, r²SCAN single point, 2 runs (7 atoms): 6 s (75 k-points) and 7 s (243 k-points) on 4 vCPUs (Intel Xeon Platinum 8488C).", "Our DFT code, r²SCAN single point with band energies, 5 runs (7 atoms, 75 k-points): from 4 s (bands at 5 k-points) to 8 s (bands at 55 k-points) on 4 vCPUs, summing to 29 s.", "Our DFT code, HSE06 single point with band energies (7 atoms, 147 k-points, bands at 2 k-points): 58 s on 16 vCPUs (AMD EPYC).", "Our DFT code, r²SCAN single point with band energies (7 atoms, 147 k-points, bands at 4 k-points): 7 s on 4 vCPUs (AMD EPYC).", "Our DFT code, r²SCAN DFPT Γ-point phonons, permittivity and Born charges with their ground state (7 atoms, 100 k-points, 600-point k-mesh for the density and further k-points of its own for the field's response): 37 s on 16 vCPUs (AMD EPYC).", "pydefect, finite-size charge corrections, 12 runs: 2 to 3 s each on 4 vCPUs (AMD EPYC), summing to 32 s.", "Its runs, timed or not, include those on the perfect crystal, and any on an element, but not those behind its hull of competing phases."]}}